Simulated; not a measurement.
{"formula": "Cu2Mg3Si4O14", "space_group": "C2/c", "property": "spin–orbit splittings at the band edges", "method": {"name": "r²SCAN with spin–orbit coupling", "program": "dft", "known_error": "In our tests on 11 semiconductors with no atom heavier than tellurium, r²SCAN's split-off energies were typically 5% under the measured ones (in Carrier and Wei, arXiv:cond-mat/0403409), while its gaps are usually too narrow, and its spin splittings have had only one test against measurement (Sakano et al., arXiv:1205.3005)."}, "notes": ["The bands, and so the gap, were made self-consistent with spin–orbit coupling, with no atom moved.", "The crystal has an inversion, which with time reversal keeps every level twofold, so no band's spins are split.", "Coordinates of k are in the reciprocal axes of the conventional cell.", "The remaining notes are on the crystal's structure and ground state.", "In our tests on oxides and fluorides of Cu or Ag that is beyond divalent, the gap in r²SCAN was typically 45 to 65% narrower than HSE06's, which may itself be too wide."], "structure": {"cell": {"a": 16.966, "b": 7.572, "c": 9.881, "beta": 125.06}, "sites": [["Cu", "4a", 0, 0, 0], ["Cu", "4e", 0, 0.218, 0.25], ["Mg", "4e", 0, 0.6032, 0.25], ["Mg", "8f", 0.1617, 0.0963, 0.8742], ["Si", "8f", 0.1175, 0.3716, 0.6045], ["Si", "8f", 0.1822, 0.2536, 0.1939], ["O", "8f", 0.047, 0.4039, 0.4068], ["O", "8f", 0.0642, 0.0498, 0.4065], ["O", "8f", 0.0712, 0.2569, 0.6811], ["O", "8f", 0.1155, 0.0924, 0.1867], ["O", "8f", 0.1462, 0.4452, 0.2114], ["O", "8f", 0.1947, 0.2695, 0.0467], ["O", "8f", 0.2144, 0.2866, 0.6331]], "relaxed_in": "r²SCAN", "starting_structure": "a calculated one from the Alexandria database"}, "values": {"r²SCAN_gap_without_the_coupling_eV": 0.74, "r²SCAN_gap_with_the_coupling_eV": 0.74, "valence_top_at": "near k = (0.08, 0.58, 0)", "conduction_bottom_at": "Γ", "valence_spin_splitting_meV": 0, "valence_spin_splitting_coefficient_α_eV_Å": 0, "conduction_spin_splitting_meV": 0, "conduction_spin_splitting_coefficient_α_eV_Å": 0}, "ground_state": {"method": "r²SCAN", "program": "dft", "energy_above_hull_meV_per_atom": 104, "magnetic_order": "none"}, "notes_on_the_results": {"notes": ["Without the coupling, neither edge is a threefold level that lies clear of the other bands, so no split-off energy is given."]}, "run_times": {"this_property": ["r²SCAN+SOC single point with band energies (46 atoms, 36 k-points, with a search for the band edges over many further k-points): 92 s on 16 vCPUs (Intel Xeon)."]}}